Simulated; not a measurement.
{"formula": "Sc3PTe2", "space_group": "C2/c", "property": "electric field gradients and quadrupole couplings", "method": {"name": "r²SCAN", "program": "dft", "known_error": "In our tests on 74 crystals, 83 quadrupole couplings of various elements lay typically 10% from the measured ones, and within 25% four times in five, though small ones can be far off."}, "notes": ["The gradients are for atoms at rest. Vzz is the tensor's principal value of largest size. A coupling is the size of eQVzz/h, for the isotope's tabulated quadrupole moment Q (Stone, IAEA, INDC(NDS)-0833, 2021). A site's number counts its element's sites in the structure's order.", "Spin–orbit coupling is left out, which can move the gradients at and beside Te. In our tests it moved some heavy elements' by next to nothing, and Bi's in Bi₂Se₃ by over half."], "caution": "Some of these results are doubtful; see the notes after them.", "structure": {"cell": {"a": 7.109, "b": 12.028, "c": 6.916, "beta": 109.91}, "sites": [["Sc", "4c", 0.25, 0.25, 0], ["Sc", "8f", 0.1994, 0.0692, 0.4948], ["P", "4e", 0, 0.9095, 0.25], ["Te", "4e", 0, 0.2606, 0.25], ["Te", "4e", 0, 0.5795, 0.25]], "relaxed_in": "r²SCAN", "starting_structure": "a calculated one from the Alexandria database"}, "values": {"sites": {"Sc1": {"Vzz_1e21_V_per_m2": -1.56, "asymmetry": 0.23, "Vzz_axis": "towards a neighbouring P", "isotope": "45Sc", "quadrupole_coupling_size_MHz": 8.3, "highest_NQR_line_MHz": 1.77}, "Sc2": {"Vzz_1e21_V_per_m2": 1.02, "asymmetry": 0.58, "Vzz_axis": "towards a neighbouring Te", "isotope": "45Sc", "quadrupole_coupling_size_MHz": 5.43, "highest_NQR_line_MHz": 1.12}, "P": {"Vzz_1e21_V_per_m2": -1.19, "asymmetry": 0.25}, "Te1": {"Vzz_1e21_V_per_m2": -3.01, "asymmetry": 0.47}, "Te2": {"Vzz_1e21_V_per_m2": 7.15, "asymmetry": 0.21}}}, "ground_state": {"method": "r²SCAN", "program": "dft", "energy_above_hull_meV_per_atom": 71, "magnetic_order": "none"}, "notes_on_the_results": {"notes": ["At P, Te1 and Te2, a coarser mesh of k-points may change the gradient by up to a quarter, or by 0.04 × 10²¹ V/m² where it is small.", "The remaining notes are on the crystal's structure and ground state.", "Another structure of this formula, one from Alexandria in space group C2/m, lies 35 meV per atom below the crystal."]}, "run_times": {"this_property": ["r²SCAN single point with electric field gradients, 2 runs (12 atoms): 34 s (7×7×7 k-mesh) and 40 s (9×9×9 k-mesh) on 16 vCPUs (Intel Xeon)."]}}